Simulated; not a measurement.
{"formula": "CsCe2Se6", "space_group": "Immm", "property": "electric field gradients and quadrupole couplings", "method": {"name": "r²SCAN+rVV10", "program": "dft", "known_error": "In our tests on 74 crystals, none a known magnet or with a U, 83 quadrupole couplings lay typically 10% from the measured ones, but small ones can be far off, and in four salts with nearly degenerate d orbitals Fe's Mössbauer splittings were mostly 1.6 to 3 times too large."}, "notes": ["The gradients are for atoms at rest. Vzz is the tensor's principal value of largest size. A coupling is the size of eQVzz/h, for the isotope's tabulated quadrupole moment Q (Stone, IAEA, INDC(NDS)-0833, 2021). A site's number counts its element's sites in the structure's order.", "Spin–orbit coupling is left out, which can move the gradients at and beside Ce. In our tests it moved some heavy elements' by next to nothing, and Bi's in Bi₂Se₃ by over half.", "The gradients are those of the magnetic state, whose order, uneven filling of the orbitals or slight distortion can give a site a gradient or an asymmetry that the structure's symmetry forbids. Where it makes a site's atoms differ, the largest is given. An NQR line leaves out the hyperfine field of that order, which would split it.", "The remaining notes are on the crystal's structure and ground state.", "r²SCAN leaves the 4f electron of trivalent Ce at the Fermi level, which can make an insulator a metal. A partly filled 4f shell has several states in r²SCAN, and a calculation can end in one that is up to 0.1 eV per atom above the lowest.", "r²SCAN+rVV10 can give a metal moments that are too large, or that the real one lacks, and can choose the wrong order."], "caution": "Some of these results are doubtful; see the notes after them.", "values": {"sites": {"Cs": {"Vzz_1e21_V_per_m2": -5.07, "asymmetry": 0.31, "Vzz_axis": "along c", "isotope": "133Cs", "quadrupole_coupling_size_MHz": 0.42, "highest_NQR_line_MHz": 0.089}, "Ce": {"Vzz_1e21_V_per_m2": null}, "Se1": {"Vzz_1e21_V_per_m2": null}, "Se2": {"Vzz_1e21_V_per_m2": 54.6, "asymmetry": 0.05}}}, "structure": {"cell": {"a": 4.229, "b": 5.733, "c": 22.79}, "sites": [["Cs", "2a", 0, 0, 0], ["Ce", "4j", 0.5, 0, 0.3124], ["Se", "4i", 0, 0, 0.2233], ["Se", "8l", 0, 0.2058, 0.3909]], "relaxed_in": "r²SCAN+rVV10", "starting_structure": "a calculated one, made by putting other elements into a structure from the Materials Project or the Crystallography Open Database and relaxing it with the learned potential PET-OMat"}, "ground_state": {"method": "r²SCAN+rVV10", "program": "dft", "energy_above_hull_meV_per_atom": 0, "magnetic_order": "antiferromagnetic"}, "notes_on_the_results": {"notes": ["In 10²¹ V/m², Vzz comes out as −7.38 (asymmetry 0.67) at Ce. That isn't given as a value, since the f shell may be partly filled, and this calculation can't be relied on for which of its orbitals are filled.", "In 10²¹ V/m², Vzz comes out as +1.96 (asymmetry 0.60) at Se1. That isn't given as a value, since it changes much with the k-points.", "At Se2, a coarser mesh of k-points may change the gradient by up to a quarter, or by 0.04 × 10²¹ V/m² where it is small.", "The remaining notes are on the crystal's structure and ground state.", "An estimate puts this formula's other structure higher. It rests on a stored DFT result in the DFT code's r²SCAN, shifted by a fit to the scale of the DFT code's r²SCAN+rVV10. Only the shift depends on a structure that a learned potential relaxed."]}, "run_times": {"this_property": ["r²SCAN+rVV10 single point with electric field gradients, 2 runs (18 atoms, spin-polarised): 3.9 min (196 k-points) and 11 min (320 k-points) on 16 vCPUs (Intel Xeon)."]}}